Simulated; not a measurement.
{"formula": "LiPa2Pt3", "space_group": "C2/m", "property": "electric field gradients and quadrupole couplings", "method": {"name": "r²SCAN", "program": "dft", "known_error": "These runs use's own PAW data, which differ from the ground state's."}, "notes": ["The gradients are for atoms at rest. Vzz is the tensor's principal value of largest size. A coupling is the size of eQVzz/h, for the isotope's tabulated quadrupole moment Q (Stone, IAEA, INDC(NDS)-0833, 2021). A site's number counts its element's sites in the structure's order.", "Spin–orbit coupling is left out, which can move the gradients at and beside Pa and Pt. In our tests it moved some heavy elements' by next to nothing, and Bi's in Bi₂Se₃ by over half.", "The remaining notes are on the crystal's structure and ground state.", "Few compounds of Pa have been made, so a missing competing phase is likelier than usual.", "DFT can miss strong correlation in the 5f bands of protactinium, so the real states at the Fermi level may be quite different."], "caution": "Some of these results are doubtful; see the notes after them.", "structure": {"cell": {"a": 9.8, "b": 4.255, "c": 5.647, "beta": 98.03}, "sites": [["Li", "2a", 0, 0, 0], ["Pa", "4i", 0.3208, 0, 0.2762], ["Pt", "2c", 0, 0, 0.5], ["Pt", "4i", 0.3781, 0, 0.7911]], "relaxed_in": "r²SCAN", "starting_structure": "a guess, made by putting other elements into another crystal's structure, and relaxing or resizing it with learned potentials"}, "values": {"sites": {"Li": {"Vzz_1e21_V_per_m2": 0.16, "asymmetry": 0.04, "isotope": "7Li", "quadrupole_coupling_size_MHz": 0.159, "highest_NQR_line_MHz": 0.08}, "Pa": {"Vzz_1e21_V_per_m2": null}, "Pt1": {"Vzz_1e21_V_per_m2": 30.8, "asymmetry": 0.9, "Vzz_axis": "at 57° to its shortest bond (to Li)"}, "Pt2": {"Vzz_1e21_V_per_m2": 8.74, "asymmetry": 0.24, "Vzz_axis": "along c (towards a neighbouring Pa)"}}}, "ground_state": {"method": "r²SCAN", "program": "dft", "energy_above_hull_meV_per_atom": 0, "magnetic_order": "none"}, "notes_on_the_results": {"notes": ["In 10²¹ V/m², Vzz comes out as −10.1 (asymmetry 0.01) at Pa. That isn't given as a value, since the f shell may be partly filled, and this calculation can't be relied on for which of its orbitals are filled.", "By Löwdin's projections in the DFT code, Pt1's d orbitals hold 8.85 electrons, and dxy + dx²−y² − (dxz + dyz)/2 − dz² is +0.03, with z along the axis of Vzz; Pt2's d orbitals hold 8.76 electrons, and dxy + dx²−y² − (dxz + dyz)/2 − dz² is +0.08, with z along the axis of Vzz. These counts move charge from anions to cations, so they compare only between sites with like neighbours, and to about 0.03 electron. A positive imbalance makes Vzz more positive, but uneven p orbitals, which aren't counted, often outweigh it.", "The gradient at Pt1 and Pt2 is what is left of large parts that cancel.", "At Li, a coarser mesh of k-points may change the gradient by up to a quarter, or by 0.04 × 10²¹ V/m² where it is small.", "We haven't compared a gradient at Pt1 and Pt2 with measurement, so the known error doesn't cover it.", "Where the asymmetry is near 1, Vzz's sign and axis say little."]}, "run_times": {"this_property": ["r²SCAN single point with electric field gradients (6 atoms, 3,600 k-points): 4.5 min on 16 vCPUs (Intel Xeon).", "r²SCAN single point with electric field gradients on a coarser k-mesh as a check (6 atoms, 1,764 k-points): 93 s on 4 vCPUs (Intel Xeon).", "r²SCAN single point (6 atoms, 864 k-points): 81 s on 4 vCPUs (Intel Xeon).", "Together these used 83 vCPU-minutes."]}}